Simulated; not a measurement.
{"formula": "Ca2CuNiN2", "space_group": "Pmmm", "property": "orbital make-up of the electronic states", "method": {"name": "r²SCAN, with Löwdin's projections of the states", "program": "our DFT code", "known_error": "In our tests on 61 crystals, our DFT code and VASP agreed within 0.05 eV on a centre and 1 point on a share nine times in ten, but another choice of orbitals often changes a share by 10 to 60% of itself, and typically moves a centre by 0.1 eV, or by 0.3 for an early metal's d and 0.7 for a metal's p."}, "notes": ["Our DFT code projects the states on free atoms' orbitals, made orthogonal by Löwdin's method, and our own script averages over energy, so counts and shares are approximate.", "A shell's centre is the mean energy of the middle 80% of its filled states, over all its element's atoms, and its marks are the means around their 10% and 90% points. Its count includes its share of the bonds, so a formally empty shell has one too.", "What a shell has below the lowest energy that is counted, as in the 2s bands of N, O and F, is left out, so its count can be short.", "Energies are from the Fermi level, and states are counted down to −12 eV. A shell may have gaps between its marks, so its centre is a mean and needn't be a level. Weight in a distant band can pull a mark far out, and the centre too.", "Densities of states are of both spins, and are converged to about 5%, except beside narrow peaks and in dips. Those at the Fermi level are averaged over about 0.1 eV, so beside a steep edge they take in its tail.", "The rest of the states lies in shells that aren't named, such as most elements' outer s, or in no orbital, as between the atoms. Most metals' empty p shells aren't projected on, so their neighbours' counts and shares take in part of that weight.", "The empty d shell of Ca is projected on for the shares, and not for the counts.", "The d shell of Ca is wide enough to take in part of the neighbours' states, so its weight at the Fermi level can be too high."], "structure": {"cell": {"a": 3.515, "b": 3.689, "c": 6.88}, "sites": [["Ca", "2q", 0, 0, 0.2491], ["Cu", "1f", 0.5, 0.5, 0], ["Ni", "1h", 0.5, 0.5, 0.5], ["N", "1b", 0.5, 0, 0], ["N", "1g", 0, 0.5, 0.5]], "relaxed_in": "r²SCAN", "starting_structure": "a calculated one, made by putting other elements into a structure from the Materials Project or the Crystallography Open Database and relaxing it with the learned potential PET-OMat"}, "values": {"filled_shells": {"Cu 3d": {"electrons_per_atom": 9.5, "centre_eV": -3.2, "lower_mark_eV": -4.6, "upper_mark_eV": -1.7}, "Ni 3d": {"electrons_per_atom": 8.7, "centre_eV": -2.16, "lower_mark_eV": -4.7, "upper_mark_eV": -1.1}, "N 2p": {"electrons_per_atom": 4.7, "centre_eV": -3.69, "lower_mark_eV": -5.9, "upper_mark_eV": -0.9}}, "states_at_the_fermi_level_per_eV_per_atom": 0.22, "mean_states_per_eV_per_atom_in_ranges_from_the_fermi_level": {"−1.5 to 0 eV": 0.53, "−0.3 to 0 eV": 0.28, "0 to 0.3 eV": 0.27, "0 to 1.5 eV": 0.19}, "shares_at_the_fermi_level_percent": {"Ni 3d": 51, "N 2p": 31, "Ca 3d": 10, "Cu 3d": 2, "the rest": 6}, "states_at_the_fermi_level_per_eV_per_atom_of_its_element": {"Ca 3d": 0.07, "Cu 3d": 0.03, "Ni 3d": 0.68, "N 2p": 0.21}}, "ground_state": {"method": "r²SCAN", "program": "our DFT code", "energy_above_hull_meV_per_atom": 2, "magnetic_order": "none"}, "notes_on_the_results": {"notes": ["Within 1.5 eV of the Fermi level the density of states, per eV and atom and averaged over about 0.1 eV, is highest (1.17) at the lower end of that range. Within 1.5 eV of the Fermi level it is lowest (0.069) at +0.75 eV."]}, "run_times": {"this_property": ["Our DFT code, r²SCAN single point with density of states, 2 runs (6 atoms, 500 k-points, 3,420-point k-mesh for the density of states): 15 to 16 s each on 16 vCPUs (AMD EPYC).", "Of these, the runs added for the analysis of the shells (methods run: r²SCAN) used 4.3 vCPU-minutes.", "Of these, the runs added for the analysis of the Fermi level (methods run: r²SCAN) used 4.0 vCPU-minutes.", "A calculation may also rest on runs that weren't added for it."]}}